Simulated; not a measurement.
{"formula": "CoFeF5", "space_group": "Immm", "property": "band gap and magnetic moments under pressure", "method": {"name": "r²SCAN+U (U = 2.3 eV on Co and 2.5 eV on Fe), from cells of slightly less and more volume with the shape and atoms relaxed, at 0 K", "program": "dft", "known_error": "In our tests of r²SCAN on nine mostly stiff crystals without moments, the gap's dE/d ln V was on average 1.0 eV from the measured one and its dE/dP 7 meV per GPa, though a soft crystal's error per GPa can be many times that, and those tests say nothing of a magnet's slopes."}, "notes": ["The remaining notes are on the crystal's structure and ground state.", "In our tests on five chlorides and bromides, the gap in r²SCAN with a U was up to 1.5 eV too narrow. We have tested no fluoride, whose gap may be several eV too narrow.", "r²SCAN+U can choose the wrong magnetic order, or give one to a crystal that really has none."], "caution": "Some of these results are doubtful; see the notes after them.", "structure": {"cell": {"a": 3.742, "b": 6.35, "c": 7.683}, "sites": [["Co", "2a", 0, 0, 0], ["Fe", "2c", 0.5, 0.5, 0], ["F", "2d", 0.5, 0, 0.5], ["F", "4h", 0, 0.3074, 0.5], ["F", "4i", 0, 0, 0.2495]], "relaxed_in": "r²SCAN+U (U = 2.3 eV on Co and 2.5 eV on Fe)", "starting_structure": "a calculated one from the Alexandria database"}, "values": {"gap_slope_with_pressure_meV_per_GPa": null, "gap_slope_with_log_volume_eV": null, "least_direct_gap_slope_with_log_volume_eV": null, "log_moment_slope_with_log_volume": null, "hydrostatic_bulk_modulus_GPa": null}, "ground_state": {"method": "r²SCAN+U", "program": "dft", "energy_above_hull_meV_per_atom": 76, "band_gap_eV": 2.66, "magnetic_order": "antiferromagnetic"}, "notes_on_the_results": {"notes": ["Under pressure the cell's shape doesn't follow smoothly, so the numbers that follow may be far off, and don't count as results. With 2% less and more volume (steps of 0.02 in ln V), and the shape and atoms relaxed, in the same magnetic order, the pressure changes by +1.95 and −1.59 GPa, which is a bulk modulus of 88.3 GPa. Each 1% of volume changes a by 0.29%, b by 0.49% and c by 0.21%. The r²SCAN+U gap changes by −8 meV when squeezed and by +7 meV when stretched, so dE/d ln V is 0.39 eV and dE/dP is −4.4 meV per GPa. The least direct gap changes by −9 meV when squeezed and by +8 meV when stretched, so its dE/d ln V is 0.40 eV and its dE/dP is −4.6 meV per GPa. The integral of the spin density's size, which is 1.08 μB per atom, changes by −0.05% when squeezed and by +0.03% when stretched, so d ln m/d ln V is 0.02.", "Its elastic constants didn't settle whether the structure is mechanically stable, and these results are for it with its symmetry kept.", "The remaining notes are on the crystal's structure and ground state.", "In its magnetic order, a distortion strains the crystal by up to 1.5% and shifts atoms by up to 0.06 Å, which is averaged out in the structure that is given."]}, "run_times": {"this_property": ["r²SCAN+U relaxation in a fixed cell, 9 runs (14 atoms, 243 k-points, spin-polarised): from 12 s (1 step) to 2.1 min (4 steps) on 16 vCPUs (AMD EPYC), summing to 5.2 min.", "r²SCAN+U single point with band energies, 3 runs (14 atoms, 243 k-points, bands at 44 k-points, spin-polarised): 13 to 17 s each on 16 vCPUs (AMD EPYC), summing to 45 s.", "Together these used 96 vCPU-minutes."]}}